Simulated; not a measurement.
{"formula": "Pd(IO3)2", "space_group": "Pbca", "property": "Bader charges", "method": {"name": "r²SCAN+rVV10, with Bader's analysis of the density", "program": "our DFT code", "known_error": "In our tests on over 100 crystals, our DFT code's and VASP's mean charges of an element differed by 0.01 e in the median, and by about 0.3 e at most, in perchlorates, where our DFT code's match a calculation with all the electrons."}, "notes": ["Sites are numbered by element in the order of the structure's list, and are given only where an element's atoms differ by 0.05 e or more.", "A Bader charge is not an oxidation state: in a salt it's usually smaller, and in an alloy it also counts how the atoms share the space.", "Our own script averages the atoms' charges, and gives any maximum of the density on a bond between two like atoms of a non-metal or metalloid to those atoms.", "The values leave out spin–orbit coupling.", "The remaining notes are on the crystal's structure and ground state.", "In our tests on compounds of Rh, Ir, Pd, Pt or Au with oxygen or a halogen, the gap in r²SCAN+rVV10 was typically 30 to 50% narrower than HSE06's, which may itself be too wide."], "values": {"mean_charges_e": {"Pd": 1.05, "I": 2.7, "O": -1.08}, "charges_of_unlike_sites_e": {"O1": -1.05, "O2": -1.06, "O3": -1.12}, "mean_basin_volumes_Å3": {"Pd": 16.7, "I": 15.8, "O": 13.5}}, "structure": {"cell": {"a": 5.858, "b": 5.947, "c": 14.876}, "sites": [["Pd", "4a", 0, 0, 0], ["I", "8c", 0.0355, 0.076, 0.3482], ["O", "8c", 0.1178, 0.6764, 0.6054], ["O", "8c", 0.1849, -0.0138, 0.4495], ["O", "8c", 0.2429, 0.7216, 0.2853]], "relaxed_in": "r²SCAN+rVV10", "starting_structure": "a measured one from the Crystallography Open Database"}, "ground_state": {"method": "r²SCAN+rVV10", "program": "our DFT code", "energy_above_hull_meV_per_atom": 7, "magnetic_order": "none"}, "run_times": {"this_property": ["Our DFT code, r²SCAN+rVV10 single point with Bader charges (36 atoms, 80 k-points): 31 s on 16 vCPUs (AMD EPYC)."]}}